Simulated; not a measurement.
{"formula": "Ca3NiC4", "space_group": "C2/m", "property": "electric field gradients and quadrupole couplings", "method": {"name": "r²SCAN", "program": "our DFT code", "known_error": "In our tests on 74 crystals, 83 quadrupole couplings of various elements lay typically 10% from the measured ones, and within 25% four times in five, though small ones can be far off."}, "notes": ["The gradients are for atoms at rest. Vzz is the tensor's principal value of largest size. A coupling is the size of eQVzz/h, for the isotope's tabulated quadrupole moment Q (Stone, IAEA, INDC(NDS)-0833, 2021). A site's number counts its element's sites in the structure's order.", "The gradient at Ni is less sure than the known error says. In our repeats of gradients over 0.3 × 10²¹ V/m² that passed our other checks, our DFT code's and VASP's sizes differed by over a quarter at 17 of 48 sites of Ni and 12 of 44 of Ir, against 4% of all others."], "caution": "Some of these results are doubtful; see the notes after them.", "structure": {"cell": {"a": 16.545, "b": 3.673, "c": 4.072, "beta": 96.41}, "sites": [["Ca", "2a", 0, 0, 0], ["Ca", "4i", 0.1777, 0, 0.7231], ["Ni", "2d", 0, 0.5, 0.5], ["C", "4i", 0.3303, 0, 0.7576], ["C", "4i", 0.4028, 0, 0.662]], "relaxed_in": "r²SCAN", "starting_structure": "a calculated one from the Open Quantum Materials Database"}, "values": {"sites": {"Ca1": {"Vzz_1e21_V_per_m2": 7.49, "asymmetry": 0.09, "Vzz_axis": "at 66° to its shortest bond (to C)", "isotope": "43Ca", "quadrupole_coupling_size_MHz": 7.39, "highest_NQR_line_MHz": 1.58}, "Ca2": {"Vzz_1e21_V_per_m2": -1.36, "asymmetry": 0.8, "Vzz_axis": "at 41° to its shortest bond (to C)", "isotope": "43Ca", "quadrupole_coupling_size_MHz": 1.34, "highest_NQR_line_MHz": 0.268}, "Ni": {"Vzz_1e21_V_per_m2": -6.11, "asymmetry": 0.19, "isotope": "61Ni", "quadrupole_coupling_size_MHz": 23.9, "highest_NQR_line_MHz": 12.0}, "C1": {"Vzz_1e21_V_per_m2": -4.38, "asymmetry": 0.09}, "C2": {"Vzz_1e21_V_per_m2": -5.06, "asymmetry": 0.04}}}, "ground_state": {"method": "r²SCAN", "program": "our DFT code", "energy_above_hull_meV_per_atom": 64, "magnetic_order": "none"}, "notes_on_the_results": {"notes": ["At Ni, C1 and C2, a coarser mesh of k-points may change the gradient by up to a quarter, or by 0.04 × 10²¹ V/m² where it is small.", "Where the asymmetry is near 1, Vzz's sign and axis say little.", "The remaining notes are on the crystal's structure and ground state.", "Started from a learned potential's guess instead, DFT relaxes the crystal into another form, with space group C2/m and 15.43 Å³ per atom, which is 4 meV per atom lower."]}, "run_times": {"this_property": ["Our DFT code, r²SCAN single point with electric field gradients, 2 runs (8 atoms): 16 s (1,728 k-points) and 27 s (3,500 k-points) on 16 vCPUs (AMD EPYC)."]}}